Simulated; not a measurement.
{"formula": "MgIn2S4", "space_group": "Imma", "property": "the elastic constants, and the bulk, shear and Young's moduli", "method": {"name": "small strains, starting from the crystal as relaxed in vdW-DF3-opt2", "program": "VASP 6.6.1", "run_in": "vdW-DF3-opt2", "as_run": ["VASP strained the relaxed crystal, in vdW-DF3-opt2."], "by_quantity": ["elastic constant C₁₁, elastic constant C₁₂, elastic constant C₁₃, elastic constant C₃₃, elastic constant C₄₄, elastic constant C₆₆: vdW-DF3-opt2; in the model cell's axes, which needn't be the real crystal's"], "in_general": "The cell is strained slightly along each independent direction, its atoms are relaxed, and the elastic constants are read from the stresses, in the ground state's own method and magnetic order. The moduli are Hill's means for a dense polycrystal at 0 K. They say how a perfect crystal gives at first, and nothing of when it yields or breaks. Our DFT code, VASP or ABINIT gives the forces and stresses, and our own scripts fit the constants to them. Outside our DFT code they also relax the atoms, and they correct VASP's stress for its cutoff.", "caveats": ["The real crystal is a cubic spinel that is mostly inverse, with Mg and In mixed on the octahedral sites. This is an ordered model of the wholly inverse one, in Imma, whose a and b axes lie at 45° to the cube's."]}, "notes": ["VASP strained the relaxed crystal, in vdW-DF3-opt2."], "values": {"bulk_modulus_in_GPa": 70, "shear_modulus_in_GPa": 26, "Young's_modulus_in_GPa": 69}, "structure": {"cell": {"a": 7.665, "b": 7.586, "c": 10.734}, "sites": [["Mg", "4a", 0, 0, 0], ["In", "4c", 0.25, 0.25, 0.25], ["In", "4e", 0, 0.25, 0.6149], ["S", "8h", 0, 0.0117, 0.2407], ["S", "8i", 0.2265, 0.25, 0.0079]], "relaxed_in": "vdW-DF3-opt2", "starting_structure": "a guess, made by putting its elements into the structure of NiFe2O4 from the Materials Project"}, "notes_on_the_results": {"notes": ["Elastic constants in GPa (atoms relaxed under strains of about 1%, x along a and y in the plane of a and b): C₁₁ = 119, C₁₂ = 35.8, C₁₃ = 60.8, C₂₂ = 107, C₂₃ = 59.4, C₃₃ = 88.2, C₄₄ = 37.9, C₅₅ = 39.7, C₆₆ = 13.7.", "A polycrystal, by Hill's mean: bulk modulus 69.6 GPa, shear modulus 25.7 GPa, Young's modulus 68.7 GPa, Poisson's ratio 0.34."]}, "run_times": {"this_calculation": ["The learned potential PET-OMat, finite-difference Hessian to precondition DFT's relaxation, 7 runs (14 atoms): 7 to 12 s each on 4 vCPUs (AMD EPYC), summing to 79 s.", "VASP, vdW-DF3-opt2 relaxation in a fixed cell for the elastic constants, 7 runs (14 atoms, 192 k-points): from 9.0 min (2 steps) to 19 min (3 steps) on 16 vCPUs, summing to 2.0 h.", "Together these used 31 vCPU-hours."]}}